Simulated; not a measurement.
{"formula": "Ga2(HPO3)3·4H2O", "space_group": "P2_1", "property": "band gap under pressure", "method": {"name": "r²SCAN, from cells of slightly less and more volume with the shape and atoms relaxed, at 0 K", "program": "dft", "known_error": "In our tests of r²SCAN on nine mostly stiff crystals without moments, the gap's dE/d ln V was on average 1.0 eV from the measured one and its dE/dP 7 meV per GPa, though a soft crystal's error per GPa can be many times that."}, "notes": ["The remaining notes are on the crystal's structure and ground state.", "The gap in r²SCAN is typically 20 to 30% too narrow, by our tests."], "structure": {"cell": {"a": 7.648, "b": 10.021, "c": 8.148, "beta": 110.85}, "sites": [["Ga", "2a", 0.0668, 0, 0.0237], ["Ga", "2a", 0.4131, 0.7708, 0.6217], ["H", "2a", 0.0426, 0.7337, 0.4554], ["H", "2a", 0.1055, 0.1603, 0.3684], ["H", "2a", 0.1235, 0.8228, 0.3363], ["H", "2a", 0.1594, 0.5922, 0.2949], ["H", "2a", 0.2337, 0.4513, 0.2478], ["H", "2a", 0.2576, 0.24, 0.5117], ["H", "2a", 0.2655, 0.0274, 0.6011], ["H", "2a", 0.2745, 0.9462, 0.7719], ["H", "2a", 0.3467, 0.6732, 0.0793], ["H", "2a", 0.3857, 0.3115, 0.9259], ["H", "2a", 0.4729, 0.4584, 0.7914], ["P", "2a", 0.2221, 0.7191, 0.9173], ["P", "2a", 0.2548, 0.2762, 1.0019], ["P", "2a", 0.4542, 0.9711, 0.3421], ["O", "2a", 0.0393, 0.6435, 0.8774], ["O", "2a", 0.0856, 0.3661, 0.919], ["O", "2a", 0.1281, 0.5134, 0.22], ["O", "2a", 0.1532, 0.7495, 0.4213], ["O", "2a", 0.1506, 0.1814, 0.4938], ["O", "2a", 0.1999, 0.8698, 0.931], ["O", "2a", 0.2151, 0.1297, 0.9554], ["O", "2a", 0.241, 0.9736, 0.2612], ["O", "2a", 0.3102, 0.6897, 0.7806], ["O", "2a", 0.3274, 0.9528, 0.6784], ["O", "2a", 0.3429, 0.304, 0.1997], ["O", "2a", 0.4655, 0.5964, 0.5526], ["O", "2a", 0.4841, 0.3462, 0.5427]], "relaxed_in": "r²SCAN", "starting_structure": "a measured one from the Crystallography Open Database"}, "values": {"gap_slope_with_pressure_meV_per_GPa": 145, "gap_slope_with_log_volume_eV": -3.83, "least_direct_gap_slope_with_log_volume_eV": -3.75, "hydrostatic_bulk_modulus_GPa": 26.5}, "ground_state": {"method": "r²SCAN", "program": "dft", "energy_above_hull_meV_per_atom": 3, "band_gap_eV": 6.25, "magnetic_order": "none"}, "notes_on_the_results": {"notes": ["With 2% less and more volume (steps of 0.02 in ln V), and the shape and atoms relaxed, the pressure changes by +0.55 and −0.51 GPa, which is a bulk modulus of 26.5 GPa. Each 1% of volume changes a by 0.18%, b by 0.03% and c by 0.71%, and the angles too.", "The r²SCAN gap changes by +77 meV when squeezed and by −76 meV when stretched, so dE/d ln V is −3.83 eV and dE/dP is 144.7 meV per GPa.", "The least direct gap changes by +76 meV when squeezed and by −75 meV when stretched, so its dE/d ln V is −3.75 eV and its dE/dP is 141.8 meV per GPa."]}, "run_times": {"this_property": ["r²SCAN relaxation in a fixed cell, 9 runs (58 atoms, 72 k-points): from 39 s (1 step) to 2.2 min (8 steps) on 16 vCPUs, summing to 15 min.", "r²SCAN single point with band energies, 3 runs (58 atoms, 20 k-points): from 49 s (bands at 73 k-points) to 55 s (bands at 74 k-points) on 16 vCPUs, summing to 2.6 min.", "Together these used 4.8 vCPU-hours."]}}